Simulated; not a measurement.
{"material": "C49-TiSi₂ on GaN(0001)", "family": "contacts to nitride semiconductors", "design": {"semiconductor": "GaN", "face": "(0001)", "contact": "C49-TiSi2"}, "name": "C49-TiSi₂ on GaN(0001)", "semiconductor": "GaN", "semiconductor_face": "(0001)", "contact": "C49-TiSi2", "contact_structure": "C49", "contact_space_group": "Cmcm", "spin": "none, so any magnetic order is left out", "terminating_element": null, "segregated_element": null, "method": "Periodic cells of alternating semiconductor and contact, each with two interfaces and its own orientation of the contact, which takes the strain. The learned potential PET-MAD chose each cell's endings and arrangement. Our DFT code then relaxed all but the semiconductor's middle in r²SCAN (PAW, 480 eV). A barrier joins r²SCAN's Fermi level to the bulk's HSE06 band edges through the electrostatic potential in that middle, with spin–orbit coupling in the valence edge. It is the named face's, and the interface energy is the mean of that face's and the opposite one's. The interface energy is against the bulk semiconductor and the strained contact, whose strain energy is the learned potential's, at the chemical potentials given, and against the pure element for any added atoms. A relaxation has settled once its forces are under 0.12 eV/Å and the next step promises under 0.03 eV, or once they are under 0.35 eV/Å and two steps have gained under 0.03 eV.", "check_against_measurements": {"summary": "This method failed its comparison with measurements on such contacts. Against published electron barriers of 13 contacts on GaN and AlN, it was 1.16 eV off (root mean square), though studies of n-type and p-type layers differ by more than that among themselves. Within one study, the difference between two contacts was 1.00 eV off, which is worse than the 0.42 eV of predicting none. AlGaN₂, BN, most compounds and interface energies are unchecked. That comparison came before the search was made to favour stoichiometric faces, and a rerun of most of its cases was still worse than predicting none. The calculated gaps of GaN and AlN are 3.15 and 5.61 eV, against a measured 3.43 (Liu et al., MRS Proceedings) and 6.02 (Physical Review B 82, 075208, 2010). So these values are this method's, and aren't known to be a real contact's.", "properties": {}}, "notes": ["on this polar face the barrier is rough, as the potential's slope in the semiconductor's middle is followed in a straight line to the face", "every interface is clean and at 0 K; the search lets the outer 3 to 4 Å of each crystal mix, which for a reactive metal can take up most or all of the contact, as that may be only 11 Å thick", "the search is short and can miss the lowest arrangement, and the barriers have no image lowering or band bending", "the k-mesh is shifted to leave out the zone's centre, so states at a band's very edge aren't sampled; a negative barrier means that the Fermi level lies in the band, and its size is rough", "VASP supplied the band edges' small steps from the k-mesh to the true extrema, and the spin–orbit shift", "the search could add or remove outer atoms, so the element that meets the contact needn't be the one that usually ends this face"], "caution": "Some of these results are doubtful; see the notes after them.", "electron_barrier_eV": 0.31, "hole_barrier_eV": 2.84, "hse06_band_gap_eV": 3.15, "interface_energy_J_per_m2": 0.84, "values_are": "means over the cells", "cells_without_a_result": 0, "barrier_standard_error_eV": 0.27, "barrier_standard_error_is": "from the 0.27 eV by which such a contact's cells usually scatter", "chemical_potentials_against_the_elements_eV": {"Ga": -0.65, "N": -0.65, "Ti": -0.83, "Si": -0.41}, "cells": [{"contact_face": "(001)", "contact_strains_percent": [4.4, -5.7], "area_angstrom2": 70.4, "formula": "Ga64N73Si50Ti27", "electron_barrier_eV": 0.31, "hole_barrier_eV": 2.84, "interface_energy_J_per_m2": 0.84, "rough_electron_barrier_at_the_opposite_face_eV": 0.67, "k_mesh": [4, 4, 1], "largest_force_eV_per_angstrom": 0.349, "relaxation_settled": true, "thickest_mixed_layer_angstrom": 1.7, "contact_atoms": 77, "contact_atoms_over_3.6_angstrom_from_the_semiconductors": 48, "structure_from_the_learned_potential": {"lattice_angstrom": [[-1.594, 8.284, 0.0], [-7.971, -2.761, 0.0], [-0.679, -1.893, 37.867]], "species": ["Si", "Ti", "Si", "Ti", "Ti", "Si", "Si", "Si", "Si", "Si", "Ti", "Si", "Ti", "Si", "Ti", "N", "N", "N", "N", "N", "N", "N", "N", "Ga", "Ga", "Ga", "Ga", "Ga", "Ga", "Ga", "Ga", "N", "N", "N", "N", "N", "N", "N", "N", "Ga", "Ga", "Ga", "Ga", "Ga", "Ga", "Ga", "Ga", "N", "N", "N", "N", "N", "N", "N", "N", "Ga", "Ga", "Ga", "Ga", "Ga", "Ga", "Ga", "Ga", "N", "N", "N", "N", "N", "N", "N", "N", "Ga", "Ga", "Ga", "Ga", "Ga", "Ga", "Ga", "Ga", "N", "N", "N", "N", "N", "N", "N", "N", "Ga", "Ga", "Ga", "Ga", "Ga", "Ga", "Ga", "Ga", "N", "N", "N", "N", "N", "N", "N", "N", "Ga", "Ga", "Ga", "Ga", "Ga", "Ga", "Ga", "Ga", "N", "N", "N", "N", "N", "N", "N", "N", "Ga", "Ga", "Ga", "Ga", "Ga", "Ga", "Ga", "Ga", "N", "N", "N", "N", "N", "N", "Ga", "Ga", "N", "Ga", "Ga", "Ga", "Ga", "Ga", "Ga", "N", "N", "N", "N", "N", "N", "N", "Ti", "Si", "Ti", "N", "N", "Si", "Si", "Si", "Si", "Ti", "N", "Si", "Si", "Ti", "Si", "Si", "Ti", "Ti", "Si", "Si", "Ti", "Ti", "Ti", "Si", "Si", "Si", "Si", "Si", "Si", "Ti", "Ti", "Ti", "Si", "Si", "Si", "Si", "Si", "Si", "Ti", "Ti", "Ti", "Si", "Si", "Si", "Si", "Si", "Si", "Ti", "Ti", "Ti", "Si", "Si", "Si", "Si", "Si", "Si", "Ti", "Ti", "Ti", "Si", "Si", "Si", "Si", "Si", "Si"], "cartesian_positions_angstrom": [[-4.213, 3.809, -14.192], [-1.695, 4.604, -14.26], [-2.211, 7.277, -14.232], [-4.799, 6.368, -14.246], [-6.433, -0.088, -14.191], [-0.972, 1.928, -14.171], [-7.495, 5.64, -14.158], [-7.111, 2.474, -14.038], [-3.869, 0.596, -14.014], [-2.339, 2.865, -12.484], [-5.08, 2.225, -12.457], [-6.041, 4.906, -12.467], [-8.547, 3.865, -12.406], [-3.107, 5.773, -12.416], [-1.85, 0.195, -12.355], [-1.622, 8.222, -10.864], [-6.336, 0.073, -10.854], [-1.664, 2.777, -10.787], [-6.326, 5.486, -10.758], [-3.054, 0.003, -10.705], [-8.025, 2.863, -10.695], [-3.205, 5.487, -10.644], [-4.81, 2.711, -10.574], [-7.894, -0.907, -10.279], [-4.758, -0.86, -10.238], [-1.571, 4.602, -10.047], [-6.483, 1.813, -10.023], [-4.772, 4.555, -9.973], [-3.19, 1.798, -9.968], [-7.96, 4.69, -9.951], [-3.134, 7.324, -9.917], [-7.973, -0.924, -8.239], [-4.771, -0.92, -8.207], [-1.589, 4.594, -8.111], [-6.404, 1.844, -8.096], [-4.778, 4.601, -8.061], [-3.182, 1.836, -8.062], [-7.966, 4.635, -8.063], [-3.17, 7.347, -8.031], [-6.378, -0.022, -7.519], [-1.561, 2.748, -7.472], [-3.209, -0.017, -7.451], [-4.797, 2.748, -7.438], [-6.36, 5.565, -7.446], [-7.97, -2.713, -7.444], [-7.978, 2.769, -7.437], [-3.173, 5.498, -7.411], [-6.377, -0.007, -5.554], [-7.973, 2.767, -5.505], [-3.194, -0.005, -5.512], [-4.785, 2.757, -5.504], [-6.374, 5.532, -5.511], [0.001, 0.013, -5.511], [-1.582, 2.759, -5.527], [-3.183, 5.516, -5.489], [-7.963, -0.913, -4.86], [-1.588, 4.596, -4.855], [-4.788, -0.914, -4.86], [-6.378, 1.831, -4.868], [-7.97, 4.61, -4.861], [-3.187, 7.367, -4.861], [-3.182, 1.84, -4.867], [-4.786, 4.6, -4.856], [-7.971, -0.92, -2.917], [-1.594, 4.602, -2.917], [-4.783, -0.92, -2.917], [-6.377, 1.841, -2.917], [-7.971, 4.602, -2.917], [-3.188, 7.363, -2.917], [-3.188, 1.841, -2.917], [-4.783, 4.602, -2.917], [-6.377, 0.0, -2.277], [-7.971, 2.761, -2.277], [-3.188, 0.0, -2.277], [-4.783, 2.761, -2.277], [-6.377, 5.522, -2.277], [0.0, 0.0, -2.277], [-1.594, 2.761, -2.277], [-3.188, 5.522, -2.277], [-6.377, 0.0, -0.32], [-7.971, 2.761, -0.32], [-3.188, 0.0, -0.32], [-4.783, 2.761, -0.32], [-6.377, 5.522, -0.32], [0.0, 0.0, -0.32], [-1.594, 2.761, -0.32], [-3.188, 5.522, -0.32], [-7.971, -0.92, 0.32], [-1.594, 4.602, 0.32], [-4.783, -0.92, 0.32], [-6.377, 1.841, 0.32], [-7.971, 4.602, 0.32], [-3.188, 7.363, 0.32], [-3.188, 1.841, 0.32], [-4.783, 4.602, 0.32], [-7.971, -0.92, 2.277], [-1.594, 4.602, 2.277], [-4.783, -0.92, 2.277], [-6.377, 1.841, 2.277], [-7.971, 4.602, 2.277], [-3.188, 7.363, 2.277], [-3.188, 1.841, 2.277], [-4.783, 4.602, 2.277], [-6.377, 0.0, 2.917], [-7.971, 2.761, 2.917], [-3.188, 0.0, 2.917], [-4.783, 2.761, 2.917], [-6.377, 5.522, 2.917], [0.0, 0.0, 2.917], [-1.594, 2.761, 2.917], [-3.188, 5.522, 2.917], [-6.385, 0.002, 4.891], [-7.982, 2.754, 4.882], [-3.19, -0.004, 4.883], [-4.783, 2.77, 4.888], [-6.383, 5.522, 4.883], [-0.001, 0.006, 4.886], [-1.583, 2.766, 4.898], [-3.183, 5.509, 4.888], [-7.97, -0.922, 5.521], [-1.593, 4.602, 5.537], [-4.792, -0.92, 5.485], [-6.382, 1.849, 5.483], [-7.977, 4.592, 5.482], [-3.183, 7.35, 5.475], [-3.182, 1.845, 5.475], [-4.787, 4.616, 5.503], [-3.182, 7.332, 7.433], [-7.993, 4.574, 7.438], [-6.377, 1.862, 7.45], [-3.176, 1.843, 7.442], [-4.795, -0.912, 7.471], [-4.809, 4.636, 7.492], [-7.98, -2.807, 8.065], [-1.603, 2.755, 8.122], [-1.594, 4.6, 7.554], [-3.167, -0.018, 7.98], [-4.774, 2.787, 8.012], [-6.437, 5.52, 8.073], [-6.359, 0.051, 8.079], [-3.207, 5.522, 8.14], [-7.953, 2.766, 8.128], [-7.956, -0.928, 7.552], [-3.068, -0.01, 9.966], [-6.894, 5.647, 9.975], [-4.633, 2.705, 9.975], [-7.709, 2.897, 10.125], [-3.286, 5.645, 10.117], [-6.329, 0.293, 10.083], [-7.931, -0.866, 10.717], [-3.205, 1.718, 10.487], [-4.846, -0.977, 10.689], [-1.68, 8.028, 10.061], [-1.729, 2.58, 10.121], [-6.249, 1.998, 10.722], [-3.228, 7.349, 10.677], [-8.08, 4.588, 10.701], [-4.15, 4.399, 11.096], [-1.394, 4.572, 11.359], [-3.586, 1.524, 12.13], [-7.698, 0.537, 12.878], [-6.114, 7.147, 13.14], [-7.056, -1.969, 13.195], [-3.001, 5.329, 13.11], [-5.175, 1.845, 12.912], [-2.387, 2.59, 13.198], [-5.608, 4.554, 13.192], [-1.603, -0.2, 13.001], [-8.162, 3.712, 13.04], [-5.885, 0.264, 14.883], [-4.255, 6.658, 14.929], [-1.072, 4.773, 14.861], [-3.749, 3.92, 14.876], [-0.495, 2.104, 14.872], [-6.914, 5.803, 14.916], [-1.69, 7.362, 14.82], [-6.521, 2.826, 14.854], [-3.308, 0.951, 14.935], [-7.141, -1.994, 16.649], [-5.544, 4.466, 16.658], [-2.345, 2.634, 16.684], [-2.903, 5.316, 16.639], [-7.688, 0.731, 16.635], [-6.101, 7.208, 16.652], [-4.911, 1.885, 16.636], [-1.718, 0.046, 16.639], [-8.1, 3.699, 16.627], [-5.865, 0.231, 18.411], [-4.268, 6.669, 18.402], [-1.071, 4.818, 18.405], [-3.712, 3.961, 18.414], [-0.508, 2.115, 18.408], [-6.893, 5.809, 18.406], [-1.711, 7.403, 18.405], [-6.494, 2.809, 18.412], [-3.312, 0.971, 18.417], [-7.131, -1.984, 20.161], [-5.552, 4.465, 20.165], [-2.348, 2.62, 20.162], [-2.901, 5.358, 20.15], [-7.681, 0.722, 20.177], [-6.108, 7.183, 20.176], [-4.913, 1.879, 20.19], [-1.716, 0.041, 20.166], [-8.097, 3.717, 20.167], [-5.864, 0.206, 21.946], [-4.285, 6.69, 21.903], [-1.056, 4.808, 21.895], [-3.709, 3.976, 21.888], [-0.516, 2.095, 21.948], [-6.894, 5.797, 21.954], [-1.713, 7.41, 21.921], [-6.514, 2.803, 21.979], [-3.301, 0.965, 21.977]]}, "structure_relaxed_in_r2scan": {"lattice_angstrom": [[-1.594, 8.284, 0.0], [-7.971, -2.761, 0.0], [-0.456, -1.846, 38.003]], "species": ["Si", "Ti", "Si", "Ti", "Ti", "Si", "Si", "Si", "Si", "Si", "Ti", "Si", "Ti", "Si", "Ti", "N", "N", "N", "N", "N", "N", "N", "N", "Ga", "Ga", "Ga", "Ga", "Ga", "Ga", "Ga", "Ga", "N", "N", "N", "N", "N", "N", "N", "N", "Ga", "Ga", "Ga", "Ga", "Ga", "Ga", "Ga", "Ga", "N", "N", "N", "N", "N", "N", "N", "N", "Ga", "Ga", "Ga", "Ga", "Ga", "Ga", "Ga", "Ga", "N", "N", "N", "N", "N", "N", "N", "N", "Ga", "Ga", "Ga", "Ga", "Ga", "Ga", "Ga", "Ga", "N", "N", "N", "N", "N", "N", "N", "N", "Ga", "Ga", "Ga", "Ga", "Ga", "Ga", "Ga", "Ga", "N", "N", "N", "N", "N", "N", "N", "N", "Ga", "Ga", "Ga", "Ga", "Ga", "Ga", "Ga", "Ga", "N", "N", "N", "N", "N", "N", "N", "N", "Ga", "Ga", "Ga", "Ga", "Ga", "Ga", "Ga", "Ga", "N", "N", "N", "N", "N", "N", "Ga", "Ga", "N", "Ga", "Ga", "Ga", "Ga", "Ga", "Ga", "N", "N", "N", "N", "N", "N", "N", "Ti", "Si", "Ti", "N", "N", "Si", "Si", "Si", "Si", "Ti", "N", "Si", "Si", "Ti", "Si", "Si", "Ti", "Ti", "Si", "Si", "Ti", "Ti", "Ti", "Si", "Si", "Si", "Si", "Si", "Si", "Ti", "Ti", "Ti", "Si", "Si", "Si", "Si", "Si", "Si", "Ti", "Ti", "Ti", "Si", "Si", "Si", "Si", "Si", "Si", "Ti", "Ti", "Ti", "Si", "Si", "Si", "Si", "Si", "Si", "Ti", "Ti", "Ti", "Si", "Si", "Si", "Si", "Si", "Si"], "cartesian_positions_angstrom": [[-4.174, 3.819, -14.215], [-1.66, 4.586, -14.26], [-2.15, 7.211, -14.145], [-4.743, 6.347, -14.258], [-6.384, -0.112, -14.154], [-0.918, 1.961, -14.144], [-7.406, 5.626, -14.153], [-6.993, 2.454, -14.148], [-3.814, 0.599, -13.997], [-2.368, 2.892, -12.492], [-5.054, 2.271, -12.504], [-5.951, 4.917, -12.462], [-8.327, 3.69, -12.528], [-3.163, 5.666, -12.438], [-1.719, 0.242, -12.349], [-1.674, 8.25, -10.802], [-6.346, 0.043, -10.805], [-1.684, 2.781, -10.779], [-6.308, 5.485, -10.74], [-3.057, 0.009, -10.692], [-8.007, 2.844, -10.683], [-3.194, 5.504, -10.645], [-4.814, 2.698, -10.555], [-7.916, -0.904, -10.26], [-4.743, -0.868, -10.247], [-1.562, 4.609, -10.062], [-6.464, 1.801, -10.038], [-4.769, 4.536, -9.97], [-3.205, 1.79, -9.975], [-7.988, 4.69, -10.017], [-3.172, 7.333, -9.912], [-7.982, -0.92, -8.205], [-4.769, -0.919, -8.186], [-1.592, 4.596, -8.106], [-6.404, 1.844, -8.08], [-4.777, 4.598, -8.05], [-3.184, 1.835, -8.046], [-7.972, 4.634, -8.09], [-3.178, 7.345, -8.012], [-6.378, -0.021, -7.527], [-1.569, 2.752, -7.473], [-3.212, -0.016, -7.45], [-4.799, 2.744, -7.445], [-6.37, 5.559, -7.468], [-7.969, -2.72, -7.458], [-7.979, 2.775, -7.459], [-3.175, 5.497, -7.418], [-6.378, -0.006, -5.543], [-7.976, 2.77, -5.507], [-3.194, -0.005, -5.499], [-4.787, 2.758, -5.496], [-6.376, 5.529, -5.512], [-0.0, 0.01, -5.507], [-1.586, 2.76, -5.514], [-3.184, 5.514, -5.483], [-7.964, -0.915, -4.87], [-1.588, 4.597, -4.864], [-4.792, -0.917, -4.871], [-6.382, 1.832, -4.88], [-7.971, 4.609, -4.872], [-3.188, 7.365, -4.871], [-3.186, 1.84, -4.874], [-4.789, 4.599, -4.867], [-7.971, -0.92, -2.917], [-1.594, 4.602, -2.917], [-4.783, -0.92, -2.917], [-6.377, 1.841, -2.917], [-7.971, 4.602, -2.917], [-3.188, 7.363, -2.917], [-3.188, 1.841, -2.917], [-4.783, 4.602, -2.917], [-6.377, 0.0, -2.277], [-7.971, 2.761, -2.277], [-3.188, 0.0, -2.277], [-4.783, 2.761, -2.277], [-6.377, 5.522, -2.277], [0.0, 0.0, -2.277], [-1.594, 2.761, -2.277], [-3.188, 5.522, -2.277], [-6.377, 0.0, -0.32], [-7.971, 2.761, -0.32], [-3.188, 0.0, -0.32], [-4.783, 2.761, -0.32], [-6.377, 5.522, -0.32], [0.0, 0.0, -0.32], [-1.594, 2.761, -0.32], [-3.188, 5.522, -0.32], [-7.971, -0.92, 0.32], [-1.594, 4.602, 0.32], [-4.783, -0.92, 0.32], [-6.377, 1.841, 0.32], [-7.971, 4.602, 0.32], [-3.188, 7.363, 0.32], [-3.188, 1.841, 0.32], [-4.783, 4.602, 0.32], [-7.971, -0.92, 2.277], [-1.594, 4.602, 2.277], [-4.783, -0.92, 2.277], [-6.377, 1.841, 2.277], [-7.971, 4.602, 2.277], [-3.188, 7.363, 2.277], [-3.188, 1.841, 2.277], [-4.783, 4.602, 2.277], [-6.377, 0.0, 2.917], [-7.971, 2.761, 2.917], [-3.188, 0.0, 2.917], [-4.783, 2.761, 2.917], [-6.377, 5.522, 2.917], [0.0, 0.0, 2.917], [-1.594, 2.761, 2.917], [-3.188, 5.522, 2.917], [-6.375, 0.003, 4.882], [-7.971, 2.748, 4.876], [-3.193, -0.002, 4.869], [-4.78, 2.764, 4.872], [-6.389, 5.52, 4.869], [0.005, 0.007, 4.877], [-1.581, 2.77, 4.875], [-3.176, 5.514, 4.873], [-7.97, -0.915, 5.526], [-1.59, 4.599, 5.548], [-4.784, -0.926, 5.506], [-6.37, 1.846, 5.517], [-7.977, 4.584, 5.504], [-3.186, 7.36, 5.48], [-3.172, 1.847, 5.487], [-4.787, 4.616, 5.489], [-3.189, 7.36, 7.414], [-7.991, 4.555, 7.457], [-6.345, 1.864, 7.478], [-3.156, 1.847, 7.427], [-4.775, -0.932, 7.48], [-4.798, 4.641, 7.433], [-7.978, -2.796, 8.072], [-1.584, 2.77, 8.167], [-1.594, 4.609, 7.53], [-3.166, 0.01, 8.032], [-4.737, 2.81, 8.046], [-6.42, 5.485, 8.077], [-6.357, 0.024, 8.082], [-3.212, 5.546, 8.116], [-7.943, 2.741, 8.195], [-7.959, -0.923, 7.506], [-3.08, 0.133, 10.009], [-6.732, 5.472, 10.001], [-4.362, 2.96, 9.907], [-7.77, 2.571, 10.116], [-3.46, 5.755, 10.051], [-6.281, 0.042, 10.044], [-7.877, -0.856, 10.958], [-3.137, 1.88, 10.509], [-4.809, -1.096, 10.732], [-1.709, 8.09, 10.012], [-1.633, 2.667, 10.159], [-6.59, 1.572, 10.914], [-3.251, 7.434, 10.656], [-8.168, 5.078, 10.98], [-4.396, 4.47, 10.844], [-1.169, 4.464, 11.282], [-3.509, 1.853, 12.17], [-7.521, 0.558, 13.008], [-5.806, 7.223, 13.171], [-6.787, -1.918, 13.25], [-2.721, 5.357, 13.096], [-5.134, 1.883, 12.816], [-2.112, 2.574, 13.283], [-5.301, 4.6, 13.238], [-1.34, -0.251, 12.967], [-7.851, 3.756, 13.132], [-5.592, 0.298, 14.951], [-3.952, 6.694, 14.978], [-0.786, 4.82, 14.922], [-3.437, 3.993, 14.933], [-0.219, 2.107, 14.99], [-6.604, 5.901, 14.965], [-1.424, 7.408, 14.89], [-6.197, 2.854, 14.902], [-3.017, 0.961, 15.026], [-6.834, -1.955, 16.761], [-5.255, 4.51, 16.728], [-2.069, 2.679, 16.764], [-2.613, 5.352, 16.72], [-7.404, 0.768, 16.72], [-5.802, 7.239, 16.741], [-4.613, 1.936, 16.699], [-1.409, 0.09, 16.708], [-7.8, 3.753, 16.709], [-5.568, 0.269, 18.499], [-3.967, 6.709, 18.491], [-0.776, 4.85, 18.5], [-3.421, 4.008, 18.509], [-0.219, 2.157, 18.512], [-6.59, 5.851, 18.512], [-1.417, 7.431, 18.503], [-6.195, 2.834, 18.498], [-3.019, 1.007, 18.523], [-6.831, -1.951, 20.298], [-5.26, 4.505, 20.276], [-2.061, 2.659, 20.282], [-2.617, 5.388, 20.275], [-7.394, 0.75, 20.29], [-5.801, 7.21, 20.294], [-4.616, 1.932, 20.283], [-1.423, 0.085, 20.282], [-7.792, 3.757, 20.283], [-5.556, 0.245, 22.062], [-3.973, 6.724, 22.074], [-0.77, 4.844, 22.029], [-3.422, 4.028, 22.017], [-0.242, 2.106, 22.062], [-6.595, 5.854, 22.097], [-1.415, 7.442, 22.072], [-6.235, 2.832, 22.088], [-3.015, 0.991, 22.098]]}}], "notes_on_the_results": {"known_limit": "This design's search didn't favour stoichiometric faces.", "notes": ["in cell 1 one or more of the contact's atoms have at least four N neighbours, as in their nitride, which the mixed layer's thickness can miss; the barrier is that of this reacted interface", "in cell 1 the two interfaces together hold much more N than the semiconductor's formula gives, as the search could add and remove atoms; a real contact with less N to draw on could have another barrier", "the chemical potentials given are in the middle of the range that the two crystals allow; the search could add or remove atoms at those, as if from a reservoir, and the interface energy includes what that gained; had the two crystals been their only source, with pure elements left over, the same cells would give about 1.7 J/m², or less if those elements reacted in turn", "in its cell the two crystals have mixed, so the interface isn't abrupt: the barrier there is that of the mixed layer found, and not of the contact's own crystal and face, and the interface energy includes the heat of that reaction, as far as this thin cell and short search let it go"]}, "run_times": ["structure search with the learned potential PET-MAD (214 atoms): 655 s on 16 vCPUs (Intel Xeon).", "r²SCAN relaxation in our DFT code (214 atoms): 811 s on 16 vCPUs (Intel Xeon).", "r²SCAN single point in our DFT code (214 atoms): 1,823 s on 16 vCPUs (AMD EPYC)."]}